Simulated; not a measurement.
{"formula": "Ti3AlC2", "space_group": "P6_3/mmc", "property": "dilute substitutional solute", "of": {"solute": "Ir"}, "method": {"name": "r²SCAN supercell, relaxed in a fixed cell and corrected for its strain", "program": "dft", "known_error": "In pure non-magnetic metals, plain r²SCAN missed 22 measured heats of solution by 0.13 eV on average and up to 0.5, 32 changes of volume by 0.6 Å³ and up to 3.8, with transition metals' the worst, and 18 bindings with a vacancy by 0.07 eV and up to 0.2, and all three heats at saturation were 0.3 to 0.7 eV too high; no compound was checked."}, "notes": ["One atom of Ir took the place of one of Al or Ti or C in a supercell of 108 atoms that repeats every 9.2 Å, and the atoms were relaxed in the fixed cell. Each of four unlike sites was calculated.", "An element's sites are numbered in the order in which the structure lists them."], "values": {"replaces": "Al", "heat_of_solution_from_its_element_eV": -0.52, "chemical_potential_of_the_replaced_atom_for_that_heat_from_its_element_eV": -0.78, "heat_of_solution_at_saturation_eV": 1.58, "change_of_volume_Å3_per_solute_atom": -2.7}, "structure": {"cell": {"a": 3.069, "c": 18.631}, "sites": [["Ti", "2a", 0, 0, 0], ["Ti", "4f", "1/3", "2/3", 0.1271], ["Al", "2b", 0, 0, 0.25], ["C", "4f", "1/3", "2/3", 0.5694]], "relaxed_in": "r²SCAN", "starting_structure": "a calculated one from the Materials Project"}, "ground_state": {"method": "r²SCAN", "program": "dft", "energy_above_hull_meV_per_atom": 0, "magnetic_order": "none"}, "notes_on_the_results": {"notes": ["Its heat of solution on Al is −0.52 eV, counted from fcc Ir (space group Fm-3m), so dissolving it gives off heat. That is for the growth of the host that favours the solute most, with a chemical potential, counted from the element at 0 K, of −0.78 eV for Al, in equilibrium with solid Ti₃C₂ from Alexandria. The heat would be 0.27 eV on Ti2, 2.54 eV on Ti1 and 2.86 eV on C, in the growth that favours each. So those differences needn't be site preferences. The Ir prefers the site of Al to that of Ti2 by 1.69 eV where the host is grown poorest in Al, the site of Al to that of Ti2 by 0.21 eV where it is poorest in Ti, and the site of Al to that of Ti2 by 1.68 eV where it is poorest in C. At saturation the heat on Al is 1.58 eV, with chemical potentials, counted from the elements at 0 K, of −1.87 eV for Ir and −0.55 eV for Al, in equilibrium with solid Ti₆C₅ from Alexandria and solid Ti₃IrAl₂C (structure by analogy). That heat depends on how stable solid Ti₆C₅ and solid Ti₃IrAl₂C really are, for which only a predicted structure was used. The higher the heat at saturation, the less dissolves.", "With the Ir on Al, relaxing moves the nearest atoms: 6 Ti by 0.03 Å inwards; 6 Al by 0.13 Å inwards. The Ir stays on the site, and as nearest neighbours has 6 Ti at 2.87 Å and 6 Al at 2.94 Å. By the cell's stress and the host's bulk modulus, each atom of Ir would shrink the crystal by 2.7 Å³, or 22% of a mean atom's volume. The Ir has next to no moment.", "On Ti2 the Ir would change the volume by −5.4 Å³, and has 3 C at 2.16 Å. On Ti1 it would change the volume by −1.4 Å³, and has 6 C at 2.20 Å. On C it would change the volume by +17.6 Å³, ends 1.31 Å off the site, and has 3 Ti at 2.25 Å.", "No site between the atoms was calculated. Each cell was relaxed again after the Ir had been pushed 0.3 Å off its place, so that no symmetry could hold it. That gained no more than 0.02 eV. A lower form may still have been missed. Zero-point motion and the entropy of vibrations are left out."]}, "run_times": {"this_property": ["Choice of a supercell: 2 s on 16 vCPUs (AMD EPYC).", "r²SCAN single point (12 atoms, 1,764 k-points): 16 s on 4 vCPUs (AMD EPYC 9R45).", "r²SCAN single point, 10 runs: from 9 s (12 atoms, 1,764 k-points) to 5.3 min (108 atoms, 196 k-points) on 16 vCPUs (AMD EPYC), summing to 17 min.", "r²SCAN relaxation in a fixed cell, 12 runs (108 atoms, 18 k-points): from 30 s (4 steps) to 2.9 min (7 steps) on 16 vCPUs (AMD EPYC), summing to 17 min.", "Together these used 9.2 vCPU-hours.", "Its runs, timed or not, include those on the perfect crystal, but not any shared ones behind its elements' energies and its competing phases."]}}